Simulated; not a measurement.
{"material": "amorphous SiO₂/largely crystalline HfO₂ with an oxide layer of 50% Sr and 50% Zr, at 10.9×10¹⁴ cations/cm²", "family": "thinner and thicker dipole layers between amorphous silica and largely crystalline hafnia", "design": {"dopant": "Zr", "codopant": "Sr", "share": 50, "cations": 12}, "added_cations_1e14_per_cm2": {"Sr": 5.44, "Zr": 5.44}, "method": "Learned potentials made this structure. NEP89 quenched the two films, and PET-MAD relaxed them, and then, with every mass set to 25 u, melted the middle of the stack at 5000 K, held it at 3200 K for 4.5 ps, cooled it to 1400 K in 9 ps and then to 100 K, and relaxed it. r²SCAN at 500 eV (PAW, Γ point, dipole correction) then relaxed it for up to 12 steps, towards 0.12 eV/Å. Atoms tagged 0 stayed where the potentials put them, and those tagged 2 moved as one body. The undoped stacks' and crystalline oxides' values were calculated beforehand in the DFT code, with the same PAW files. A threshold shift is the vacuum step of a blank, which is the same stack with a layer of HfO₂, less this stack's. The blank's layer has as many cations as this one. What HSE06 adds to the blank is taken from a blank with eight. No cell was tested for whether bonds still join the silica to the hafnia.", "check_against_measurements": "At this dose the method failed its check. With La, Al and Y, mean shifts from the blank were 0.37 V off, where predicting no shift gives 0.29, though the three came out in the measured order. From the stack with no layer, which wasn't the check's zero, they were 0.20 V off. The measured values were interpolated or scaled from other doses, and the other elements and quantities are unchecked at this one. Measured with Sr alone, in other stacks: the most negative of five caps of unknown dose (Kirsch et al., Applied Physics Letters, 2008), whose shifts were 0.25 to 0.6 V in size (Sivasubramani et al., VLSI Symposium 2007). No measured shift was compared for Zr.", "limits": "There is no silicon channel, gate metal or fixed charge, and the layer was put at the interface by hand. The potentials have no explicit long-range electrostatics. PET-MAD's energies favour large dipoles more than r²SCAN's do, so it probably exaggerates differences between layers. The slab's free faces can set its gap. The melt's height is fixed by an assumed volume for each oxide, which the added thickness mostly repeats.", "note": "This is one small glass. Its step scatters from glass to glass by 0.6 to 1.2 V, depending on the layer, so only the mean of many is a prediction. A state's shares are as the DFT code divides it among the atoms, and another division would give other shares.", "zero_of_the_shifts": "The blank only adds HfO₂ to HfO₂, which should shift nothing, yet its vacuum step lies 0.41 ± 0.05 V from that of the stack with no layer, for an unknown cause. So the zero of these shifts is unsure by about that much, and those from the blank were mostly more negative than the measured ones.", "threshold_shift_of_all_cells_V": {"mean": -0.906, "standard_error": 0.074, "cells": 127, "mean_from_the_stack_with_no_layer": -0.501}, "r2SCAN": {"vacuum_step_hafnia_less_silica_eV": -2.954, "slab_gap_eV": 2.497, "highest_filled_state_shares": {"Si": 0.04, "O": 0.95, "Hf": 0.0, "Sr": 0.02, "Zr": 0.0}, "lowest_empty_state_shares": {"Si": 0.0, "O": 0.42, "Hf": 0.57, "Sr": 0.0, "Zr": 0.0}, "threshold_shift_V": 1.431, "largest_force_left_eV_per_angstrom": 0.094, "dopants": {"Sr": {"effective_coordination_number": 5.21, "oxygen_bond_angstrom": 2.523, "share_of_its_oxygens_on_Si": 0.41, "share_of_its_oxygens_on_Hf": 0.48}, "Zr": {"effective_coordination_number": 5.4, "oxygen_bond_angstrom": 2.089, "share_of_its_oxygens_on_Si": 0.2, "share_of_its_oxygens_on_Hf": 0.64}}, "Si_O_Si_bridges": 44, "oxygens_on_one_Si": 9, "O_O_bonds": 0}, "structure_from_the_learned_potentials": {"cell_angstrom": [10.5, 10.5, 30.0], "elements": "Si O O O O O O O O O Si Si O Si O O O O O Si O O Si Si Si O O Si O O O O O Si Si Si Si O O O Si O Si O O Si O Si O O O O O O O Si Si O O Si O Si Si O O Si O O O O O Si Hf Hf O Hf Hf O O O Hf O Hf O O O O O O O O O O O Hf Hf O O O O O O O O O O O Hf O O O Hf O Hf Hf O Hf O O Hf O Hf Hf O O Hf O O Hf O O Hf Hf O Hf O O O Hf O Hf O O Hf O O Sr O Sr O Zr O O O Zr O O O Zr O Sr Zr O Zr O Zr O Sr Sr O O Sr O O", "tags": "010010000000111110100001100110100011110101010110101010110010011000011110111212122212222222211122112221121221121212111212122211122111212111121221111111111111111111111111111111", "positions_angstrom": [[1.001, 0.464, 6.076], [0.331, 9.361, 10.176], [0.733, 9.462, 5.45], [10.414, 1.648, 5.735], [3.535, 8.169, 12.598], [9.079, 9.995, 8.414], [3.467, 5.588, 7.288], [7.79, 6.24, 5.088], [2.524, 7.428, 5.463], [0.857, 7.606, 7.401], [3.625, 1.691, 6.54], [9.263, 5.832, 5.671], [4.36, 0.134, 13.118], [3.953, 9.62, 11.85], [6.489, 2.2, 12.09], [8.053, 4.248, 11.971], [5.649, 4.411, 10.988], [1.061, 4.887, 7.638], [10.312, 9.738, 12.948], [0.24, 6.236, 8.031], [2.949, 3.075, 7.027], [9.174, 3.035, 7.768], [0.988, 7.881, 5.799], [7.122, 5.114, 10.927], [2.45, 6.999, 12.471], [4.939, 6.402, 5.14], [7.831, 2.153, 5.71], [10.083, 9.253, 14.527], [0.485, 6.167, 9.639], [4.55, 7.909, 7.22], [4.993, 2.076, 9.843], [6.599, 3.22, 7.768], [0.977, 0.293, 7.682], [2.572, 4.368, 7.901], [8.059, 2.594, 11.599], [0.01, 0.081, 9.039], [1.577, 5.216, 10.475], [7.557, 8.974, 10.246], [10.41, 6.859, 5.078], [5.645, 8.833, 11.904], [3.802, 6.824, 6.255], [7.979, 2.373, 10.01], [9.294, 2.764, 6.144], [7.788, 4.862, 9.459], [5.089, 1.95, 5.872], [6.43, 7.965, 10.814], [2.526, 4.223, 9.516], [7.906, 3.385, 8.745], [9.324, 7.779, 14.746], [3.947, 0.714, 7.773], [2.235, 10.099, 11.797], [9.305, 6.053, 7.295], [0.08, 1.409, 9.871], [6.349, 5.993, 7.25], [0.789, 4.438, 11.62], [5.189, 2.858, 11.24], [7.565, 9.588, 8.744], [6.233, 4.165, 5.313], [0.974, 7.679, 12.185], [6.339, 5.727, 5.643], [6.504, 0.295, 8.518], [4.936, 0.62, 9.091], [0.825, 9.242, 11.712], [2.498, 0.951, 5.628], [7.126, 8.416, 7.725], [6.422, 2.822, 6.181], [9.533, 4.225, 5.419], [7.136, 6.635, 11.474], [5.613, 7.312, 9.555], [2.743, 6.163, 11.118], [4.315, 10.128, 10.257], [5.906, 7.376, 7.955], [1.847, 3.072, 20.548], [8.662, 2.779, 20.83], [1.023, 0.931, 16.744], [8.83, 7.002, 24.493], [4.695, 7.798, 20.822], [1.826, 8.256, 22.909], [6.538, 6.341, 17.749], [1.83, 0.281, 23.103], [3.579, 9.668, 23.392], [5.329, 8.256, 22.911], [7.42, 5.669, 19.377], [0.082, 5.852, 24.916], [3.579, 3.045, 24.864], [8.829, 5.529, 23.107], [0.079, 8.292, 24.865], [5.328, 3.005, 22.907], [7.075, 3.044, 24.863], [7.079, 8.294, 24.868], [3.58, 0.605, 24.917], [0.145, 9.083, 21.106], [9.014, 5.922, 17.773], [8.492, 5.015, 15.315], [3.58, 4.417, 23.392], [0.079, 9.666, 23.395], [9.394, 1.043, 20.345], [3.82, 6.623, 17.362], [0.08, 3.043, 24.861], [7.078, 0.604, 24.922], [1.83, 3.006, 22.907], [7.201, 8.815, 16.784], [8.622, 3.976, 19.217], [3.58, 5.854, 24.919], [3.878, 9.754, 21.246], [8.828, 8.256, 22.911], [5.331, 0.28, 23.103], [0.173, 0.859, 18.66], [3.557, 4.104, 21.275], [5.328, 5.531, 23.104], [6.099, 7.027, 15.331], [7.079, 9.667, 23.397], [2.117, 4.819, 19.369], [1.831, 7.001, 24.491], [5.363, 3.313, 20.794], [5.238, 8.831, 19.18], [5.362, 7.973, 17.25], [8.828, 0.28, 23.108], [6.947, 9.618, 21.179], [5.33, 1.752, 24.491], [8.432, 7.208, 20.139], [8.829, 1.752, 24.492], [5.329, 7.002, 24.493], [7.078, 5.855, 24.917], [1.543, 0.985, 20.391], [5.584, 0.326, 20.068], [4.216, 1.757, 20.187], [0.08, 0.604, 24.918], [1.83, 1.753, 24.49], [2.826, 7.542, 20.319], [9.144, 9.747, 18.536], [2.006, 9.516, 20.474], [7.078, 4.418, 23.392], [6.808, 1.821, 20.79], [0.08, 4.417, 23.391], [4.172, 9.08, 16.106], [0.098, 3.942, 21.192], [5.346, 6.078, 20.078], [8.758, 9.184, 20.396], [1.832, 5.531, 23.1], [9.06, 3.926, 17.149], [3.575, 8.295, 24.862], [8.828, 3.006, 22.908], [3.892, 5.177, 18.656], [9.076, 10.309, 15.259], [1.074, 9.165, 15.235], [0.408, 6.268, 20.054], [7.141, 4.383, 21.242], [4.184, 5.498, 15.074], [9.16, 1.794, 17.559], [3.892, 1.89, 14.061], [6.506, 0.985, 15.657], [7.149, 3.35, 16.783], [0.289, 3.936, 16.122], [1.832, 2.762, 16.506], [3.905, 2.773, 12.206], [2.113, 2.623, 14.437], [5.49, 3.813, 18.83], [2.389, 9.921, 16.499], [2.323, 6.113, 13.795], [1.018, 2.06, 11.84], [7.922, 0.226, 16.895], [3.585, 3.794, 17.11], [7.996, 6.788, 16.087], [9.11, 2.031, 12.616], [5.415, 2.43, 16.982], [6.161, 0.832, 18.228], [10.438, 5.46, 13.679], [6.116, 9.315, 14.256], [5.118, 3.185, 14.941], [1.066, 2.693, 18.628], [7.504, 2.873, 14.376], [3.562, 1.221, 16.188], [1.717, 9.629, 18.486]]}, "structure_after_r2SCAN": {"cell_angstrom": [10.5, 10.5, 30.0], "elements": "Si O O O O O O O O O Si Si O Si O O O O O Si O O Si Si Si O O Si O O O O O Si Si Si Si O O O Si O Si O O Si O Si O O O O O O O Si Si O O Si O Si Si O O Si O O O O O Si Hf Hf O Hf Hf O O O Hf O Hf O O O O O O O O O O O Hf Hf O O O O O O O O O O O Hf O O O Hf O Hf Hf O Hf O O Hf O Hf Hf O O Hf O O Hf O O Hf Hf O Hf O O O Hf O Hf O O Hf O O Sr O Sr O Zr O O O Zr O O O Zr O Sr Zr O Zr O Zr O Sr Sr O O Sr O O", "tags": "010010000000111110100001100110100011110101010110101010110010011000011110111212122212222222211122112221121221121212111212122211122111212111121221111111111111111111111111111111", "positions_angstrom": [[1.001, 0.464, 6.076], [0.431, 9.307, 10.065], [0.733, 9.462, 5.45], [10.414, 1.648, 5.735], [3.599, 8.17, 12.516], [9.079, 9.995, 8.414], [3.467, 5.588, 7.288], [7.79, 6.24, 5.088], [2.524, 7.428, 5.463], [0.857, 7.606, 7.401], [3.625, 1.691, 6.54], [9.263, 5.832, 5.671], [4.432, 0.166, 13.052], [4.024, 9.628, 11.801], [6.422, 2.194, 12.027], [8.042, 4.188, 11.922], [5.664, 4.436, 10.902], [1.061, 4.887, 7.638], [10.415, 9.866, 12.788], [0.24, 6.236, 8.031], [2.949, 3.075, 7.027], [9.174, 3.035, 7.768], [0.988, 7.881, 5.799], [7.153, 5.104, 10.887], [2.499, 7.026, 12.387], [4.939, 6.402, 5.14], [7.831, 2.153, 5.71], [10.224, 9.41, 14.366], [0.471, 6.156, 9.641], [4.55, 7.909, 7.22], [4.973, 2.102, 9.76], [6.599, 3.22, 7.768], [0.977, 0.293, 7.682], [2.572, 4.368, 7.901], [8.011, 2.522, 11.55], [0.017, 0.061, 9.016], [1.577, 5.202, 10.447], [7.6, 8.949, 10.237], [10.41, 6.859, 5.078], [5.709, 8.828, 11.884], [3.802, 6.824, 6.255], [7.943, 2.334, 9.969], [9.294, 2.764, 6.144], [7.843, 4.865, 9.442], [5.089, 1.95, 5.872], [6.474, 7.94, 10.798], [2.521, 4.196, 9.512], [7.906, 3.385, 8.745], [9.473, 7.944, 14.586], [3.947, 0.714, 7.773], [2.324, 10.107, 11.713], [9.305, 6.053, 7.295], [0.053, 1.348, 9.916], [6.349, 5.993, 7.25], [0.805, 4.438, 11.613], [5.17, 2.895, 11.133], [7.565, 9.588, 8.744], [6.233, 4.165, 5.313], [1.029, 7.726, 12.145], [6.339, 5.727, 5.643], [6.504, 0.295, 8.518], [4.95, 0.625, 9.057], [0.915, 9.271, 11.596], [2.498, 0.951, 5.628], [7.126, 8.416, 7.725], [6.422, 2.822, 6.181], [9.533, 4.225, 5.419], [7.171, 6.61, 11.478], [5.636, 7.291, 9.561], [2.754, 6.171, 11.046], [4.401, 10.117, 10.227], [5.906, 7.376, 7.955], [2.027, 3.229, 20.287], [8.838, 2.94, 20.576], [1.197, 1.083, 16.551], [9.011, 7.15, 24.232], [4.907, 7.99, 20.553], [2.008, 8.404, 22.648], [6.736, 6.546, 17.527], [2.011, 0.429, 22.842], [3.76, 9.816, 23.131], [5.51, 8.404, 22.65], [7.59, 5.855, 19.151], [0.263, 6.0, 24.656], [3.76, 3.193, 24.603], [9.01, 5.677, 22.846], [0.26, 8.44, 24.604], [5.509, 3.153, 22.646], [7.256, 3.192, 24.602], [7.26, 8.442, 24.607], [3.762, 0.753, 24.656], [0.318, 9.268, 20.87], [9.239, 6.106, 17.577], [8.614, 5.193, 15.162], [3.761, 4.565, 23.131], [0.26, 9.814, 23.134], [9.551, 1.191, 20.127], [4.017, 6.813, 17.125], [0.261, 3.191, 24.601], [7.259, 0.752, 24.661], [2.011, 3.154, 22.646], [7.391, 9.02, 16.595], [8.818, 4.171, 18.998], [3.761, 6.002, 24.659], [4.057, 9.934, 20.995], [9.01, 8.404, 22.65], [5.512, 0.428, 22.842], [0.352, 1.003, 18.428], [3.736, 4.28, 21.021], [5.509, 5.679, 22.843], [6.28, 7.268, 15.128], [7.26, 9.815, 23.136], [2.284, 4.982, 19.117], [2.012, 7.149, 24.23], [5.532, 3.479, 20.529], [5.419, 9.029, 18.918], [5.538, 8.185, 16.983], [9.009, 0.428, 22.847], [7.102, 9.772, 20.928], [5.511, 1.9, 24.23], [8.582, 7.404, 19.9], [9.01, 1.9, 24.231], [5.51, 7.15, 24.232], [7.259, 6.003, 24.656], [1.728, 1.137, 20.124], [5.745, 0.506, 19.825], [4.371, 1.94, 19.893], [0.261, 0.752, 24.657], [2.011, 1.901, 24.23], [3.046, 7.712, 20.042], [9.343, 9.911, 18.312], [2.185, 9.652, 20.233], [7.259, 4.566, 23.131], [6.974, 1.99, 20.552], [0.261, 4.565, 23.131], [4.355, 9.305, 15.889], [0.275, 4.083, 20.941], [5.541, 6.265, 19.844], [8.937, 9.382, 20.164], [2.013, 5.679, 22.84], [9.226, 4.088, 16.935], [3.756, 8.443, 24.602], [9.01, 3.154, 22.648], [4.055, 5.38, 18.424], [9.231, 10.477, 15.087], [1.22, 9.315, 15.051], [0.49, 6.39, 19.573], [7.312, 4.546, 20.993], [4.385, 5.715, 14.837], [9.341, 1.966, 17.359], [4.042, 1.974, 13.907], [6.64, 1.177, 15.45], [7.321, 3.486, 16.616], [0.443, 4.082, 15.887], [1.999, 2.928, 16.308], [3.88, 2.845, 12.087], [2.214, 2.582, 14.284], [5.661, 4.024, 18.592], [2.554, 10.077, 16.291], [2.397, 6.148, 13.719], [0.993, 2.051, 11.858], [8.065, 0.441, 16.697], [3.731, 4.006, 16.902], [8.162, 6.985, 15.913], [9.027, 1.937, 12.583], [5.539, 2.615, 16.786], [6.345, 1.021, 18.016], [10.54, 5.591, 13.588], [6.456, 9.582, 14.03], [5.222, 3.36, 14.768], [1.193, 2.878, 18.4], [7.581, 3.131, 14.232], [3.744, 1.414, 16.096], [1.889, 9.739, 18.258]]}, "run_times": ["melt and quench of 2 cells with the learned potential PET-MAD, 64 runs (174 atoms): 2,868 to 5,263 s each on 4 vCPUs (AMD EPYC, Intel Xeon).", "r²SCAN relaxation, 127 runs (174 atoms): 126 to 1,047 s each on 16 vCPUs (AMD EPYC, Intel Xeon).", "HSE06 single point, 4 runs (174 atoms): 421 to 773 s each on 16 vCPUs (AMD EPYC)."]}